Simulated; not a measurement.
{"series": "A molecule parts over two of the surface's atoms (the etchant: HCl; the proton's relay: H₂O; the atoms to which its halves are drawn: a cation and AsH)", "what_changes": "the surface and its site", "about": "These values are gathered from the members' own records, and the series may have further members that aren't given here. A pair of members is compared in the methods that have both. The methods disagree on it if two put it in opposite orders, each by more than any stated margin, and it's otherwise too close to tell if one is within that margin. Signs are counted likewise. A percentage is null where the mean size is within the margin. Agreement between methods doesn't show that they're right.", "quantities": [{"quantity": "the adsorption energy, in eV", "methods_and_checks": ["Plane-wave PAW DFT on slabs in the DFT code, with no zero-point terms. A learned potential proposed the structures, r²SCAN+rVV10 converged them, and any other method is a single point on those. This sort of step hasn't been checked against measurements. Where 17 saddles from the same search were set against experiments, mostly for small molecules on silicon and metals, r²SCAN+rVV10's energy from the gas was off by 0.38 eV on average (70% of their mean size), and too low in 16. RPBE has no dispersion term, so can put a state that dispersion binds, as it does a large adsorbed molecule, far too high. The methods' agreement is therefore also counted without it."], "members": [{"member": "GaAs(100)-(2×2), ending in As dimers with one H each; Ga and AsH", "HSE06-D3(BJ)": -0.79, "rev-vdW-DF2": -0.67, "RPBE": -0.06, "ωB97M-V": -0.69}, {"member": "GaAs(110), with one OH on each top Ga and one H on each top As; Ga and AsH", "r²SCAN+rVV10": -1.18, "HSE06-D3(BJ)": -1.12, "rev-vdW-DF2": -1.1, "RPBE": -0.44, "ωB97M-V": -0.98}]}, {"quantity": "the reaction energy, in eV", "methods_and_checks": ["Plane-wave PAW DFT on slabs in the DFT code, with no zero-point terms. A learned potential proposed the structures, r²SCAN+rVV10 converged them, and any other method is a single point on those. This sort of step hasn't been checked against measurements. Where 17 saddles from the same search were set against experiments, mostly for small molecules on silicon and metals, r²SCAN+rVV10's energy from the gas was off by 0.38 eV on average (70% of their mean size), and too low in 16. RPBE has no dispersion term, so can put a state that dispersion binds, as it does a large adsorbed molecule, far too high. The methods' agreement is therefore also counted without it."], "members": [{"member": "GaAs(100)-(2×2), ending in As dimers with one H each; Ga and AsH", "r²SCAN+rVV10": -0.68, "HSE06-D3(BJ)": -0.57, "rev-vdW-DF2": -0.7, "RPBE": -0.37, "ωB97M-V": -0.72}, {"member": "GaAs(110), with one OH on each top Ga and one H on each top As; Ga and AsH", "note": "It's to the lowest product found. The first search's product gives -0.19 eV in r²SCAN+rVV10. The lowest product also has Ga51–O61 formed, which its energy includes.", "r²SCAN+rVV10": -0.24, "HSE06-D3(BJ)": -0.11, "rev-vdW-DF2": -0.1, "RPBE": 0.67, "ωB97M-V": -0.17}], "agreement": {"margin": 0.03, "all methods but RPBE": {"on_each_member's_sign": {"agree": 2, "disagree": 0}, "on_each_pair's_order": {"agree": 1, "disagree": 0}}, "all methods": {"on_each_member's_sign": {"agree": 1, "disagree": 1}, "on_each_pair's_order": {"agree": 1, "disagree": 0}}, "HSE06-D3(BJ) against r²SCAN+rVV10": {"on_each_member's_sign": {"agree": 2, "disagree": 0}, "on_each_pair's_order": {"agree": 1, "disagree": 0}, "mean_difference": 0.12, "mean_absolute_difference_as_percent_of_the_mean_size": 26.1, "mean_absolute_difference_in_changes_between_members_as_percent_of_their_mean_size": 4.5}, "rev-vdW-DF2 against r²SCAN+rVV10": {"on_each_member's_sign": {"agree": 2, "disagree": 0}, "on_each_pair's_order": {"agree": 1, "disagree": 0}, "mean_difference": 0.06, "mean_absolute_difference_as_percent_of_the_mean_size": 17.4, "mean_absolute_difference_in_changes_between_members_as_percent_of_their_mean_size": 36.4}, "ωB97M-V against r²SCAN+rVV10": {"on_each_member's_sign": {"agree": 2, "disagree": 0}, "on_each_pair's_order": {"agree": 1, "disagree": 0}, "mean_difference": 0.015, "mean_absolute_difference_as_percent_of_the_mean_size": 12.0, "mean_absolute_difference_in_changes_between_members_as_percent_of_their_mean_size": 25.0}, "RPBE against r²SCAN+rVV10": {"on_each_member's_sign": {"agree": 1, "disagree": 1}, "on_each_pair's_order": {"agree": 1, "disagree": 0}, "mean_difference": 0.61, "mean_absolute_difference_as_percent_of_the_mean_size": 132.6, "mean_absolute_difference_in_changes_between_members_as_percent_of_their_mean_size": 136.4}}}]}